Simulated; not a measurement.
{"what": "The least recoil energy that knocks O off a surface, as in sputtering and in the ion step of plasma atomic layer etching", "surface": "bare tetragonal SrTiO₃(001), SrO-ended", "kick": "It's given to the O atom, along the outward normal.", "series": "Other records change the material, its ending, the modifier, its coverage, the kicked atoms or the angle.", "method": "Born–Oppenheimer molecular dynamics in plane-wave PAW DFT, with r²SCAN in VASP, a cutoff of 400 eV and no dipole correction. It has Γ alone, Gaussian smearing of 0.08 eV, whose free energy it follows, and the PAW files O, Sr_sv and Ti_pv.", "search": "The kicked atoms are given one common velocity, and the rest start still, at 0 K. Velocity Verlet moves them on VASP's forces, with no thermostat and a time step that keeps each move under about 0.1 Å. As bonds stretch, the electrons are solved again from spin-polarised starts, and a lower state is taken. A trial near the threshold then goes back to about where that state became the lower. The energy that it still gains is added to the outward motion of the kicked atoms and their ligands. A trial ends once the leading atom has turned back, or has come clear, with whatever it carries, by 2.5 Å more than the covalent radii's sum and at least 4 Å, or by 0.8 Å less once it's over the whole slab and pulled by under 0.2 eV/Å. One that does neither in 1.6 ps or 700 steps, or that nears the slab's next image, counts as not leaving. One that is clear counts as leaving if it has energy to spare. That is its kinetic energy along the normal, less the binding that remains and the numerical drift of the total energy, of which a hot molecule, or one with atoms that weren't kicked, is charged only its rise's share. The binding comes from the slab and the fragment calculated apart, each neutral and as it stands. Kicks are tried until one that takes it off and one that doesn't lie within 6%. That assumes that a stronger kick never does less, which can fail where the atom runs into others or can take them with it. Where that seemed likely, a weaker kick was tried too.", "limits": "This is one site and one direction, and counts only the first flight. What leaves is taken to be neutral, and the electrons stay in their lowest state that was found. Their total spin is free to change, which a real flight may be too quick for, and would then cost more. There are no vibrations, which would spread the threshold, and no spin–orbit coupling, which would lower it for a heavy open-shell atom. It isn't the ion energy at which sputtering begins, since an ion passes on only part of its energy, and that has to be turned outwards.", "check_against_measurements": "Three thresholds in r²SCAN were checked against electron-beam damage. A threshold's largest part is the energy to free an atom, which was checked by 24 elements' cohesive energies, without zero-point or spin–orbit terms. In r²SCAN those are a mean of 0.36 eV (6%) off, and the differences between elements 0.51 eV (25%), of which 94% have the right sign. The three thresholds meet the marks that were set beforehand, and those differences miss theirs, of 20%. Neither check has a surface of this sort, so it's unchecked.", "slab": "Sr₂₄Ti₁₆O₅₆, over 121 Å². The slab was cut from the bulk crystal, with 5 planes, of which the lowest 2 are held. Its back is bare and relaxed. This slab is the plain cut of the crystal's low-temperature form, and leaves out any reconstruction of the real face. Its lattice is r²SCAN+rVV10's, from our DFT code. Its free atoms were relaxed in r²SCAN in VASP, to a largest force of 0.03 eV/Å.", "threshold_in_r²SCAN": {"eV": 9.59, "between_eV": [9.526, 10.05], "found": "where the spare energy vanishes, by interpolation", "the_O_leaves_just_above_it_as": "O", "ratio_to_the_frozen_removal_energy": 1.1}, "doubts": ["Some of these results are doubtful; see the notes after them."], "the_kicked_atoms": {"about": "In r²SCAN, before the kick. Bonds are judged by distance, up to 1.25 times the covalent radii's sum, but none is counted between a compound's cations, and only one for an H on a non-metal. Bader's charges scatter by about 0.1 e between like atoms.", "kicked_mass_Da": 16.0, "depth_of_the_O_under_the_highest_atom_Å": 0.0, "bonds_to_the_rest_Å": {"O–Ti": [1.93], "O–Sr": [2.75, 2.75, 2.76, 2.76]}, "Bader_charges_e": {"the_kicked_O": -1.38, "mean_of_the_atoms_that_hold_it": {"Sr": 1.62, "Ti": 2.23}}, "the_slab's_gap_on_these_k_points_eV": 2.38}, "frozen_removal_energy": {"about": "The energy to take the kicked atoms far away with every atom frozen, theirs and the slab's, as single points on the r²SCAN structure. The slab and the free atoms are each neutral, and each the lowest that a few starting spins led to. The other methods start from r²SCAN's electronic states, and only rVV10 has long-range dispersion. Nothing relaxes, so it's more than a desorption energy.", "eV": {"r²SCAN": 8.69, "r²SCAN+rVV10": 8.76, "PBEsol": 8.88, "RPBE": 8.07, "HSE06": 8.3}, "the_methods": "agree that it costs energy", "spread_eV": 0.8, "spread_%_of_r²SCAN's": 9.2, "moments_in_r²SCAN_μB": {"free O": 2, "the slab that is left": 0.17}}, "trials_in_r²SCAN": [{"kick_eV": 9.526, "outcome": "O comes clear, but would fall back", "after_fs": 62, "steps_calculated": 49, "highest_rise_Å": 4.19, "kinetic_energy_along_the_normal_eV": 1.65, "binding_that_remains_eV": 1.61, "spare_eV": -0.06, "gained_by_changes_of_spin_state_eV": 0.02, "drift_of_the_total_energy_%_of_the_kick": 1.1}, {"kick_eV": 10.05, "outcome": "O leaves", "after_fs": 57, "steps_calculated": 49, "highest_rise_Å": 4.2, "kinetic_energy_along_the_normal_eV": 2.18, "binding_that_remains_eV": 1.58, "spare_eV": 0.5, "gained_by_changes_of_spin_state_eV": 0.02, "drift_of_the_total_energy_%_of_the_kick": 1.1}, {"kick_eV": 12.47, "outcome": "O leaves", "after_fs": 45, "steps_calculated": 49, "highest_rise_Å": 4.21, "kinetic_energy_along_the_normal_eV": 4.59, "binding_that_remains_eV": 1.46, "spare_eV": 3.05, "gained_by_changes_of_spin_state_eV": 0.04, "drift_of_the_total_energy_%_of_the_kick": 0.6}], "the_slowest_flight_that_left": {"about": "In r²SCAN, after the kick of 10.05 eV. The rise, the kinetic energy and the pull are along the normal, for the centre of mass of the kicked atoms with any ligands that hung on them, less any that have broken away. Their moment is that within the PAW spheres, which hold only part of it.", "columns": ["fs", "rise_Å", "kinetic_energy_eV", "the_cell's_potential_energy_eV", "pull_back_eV_per_Å", "moment_μB"], "rows": [[4.98, 0.54, 9.04, 1.03, 2.76, 0.0], [10.36, 1.07, 7.45, 2.55, 3.07, 0.0], [15.29, 1.52, 6.08, 3.75, 2.97, 0.0], [21.96, 2.05, 4.68, 4.96, 2.21, 0.57], [29.52, 2.59, 3.72, 5.59, 1.36, 0.82], [36.47, 3.03, 3.16, 5.8, 1.16, 0.88], [45.57, 3.57, 2.62, 6.45, 0.85, 0.95], [53.79, 4.02, 2.29, 7.13, 0.64, 0.99]], "hardest_pull_eV_per_Å": 3.14, "at_a_rise_of_Å": 1.25, "as_O_comes_clear": {"angle_from_the_normal_deg": 0, "kinetic_energy_of_its_sideways_motion_eV": 0.0, "kinetic_energy_of_the_slab_eV": 0.77, "largest_move_of_an_atom_of_the_slab_Å": 0.38}}, "least_energy_of_a_particle_that_could_give_the_kick": {"about": "By the kinematics of one elastic head-on collision, from the r²SCAN threshold. They hold only for one direct hit from behind the atom, as by an electron that has crossed a thin foil, and aren't thresholds for a plasma's ions.", "an_ion_eV": {"He": 15.0, "Ne": 9.72, "Ar": 11.7, "Kr": 17.8, "Xe": 24.8}, "an_electron_keV": 65.7}, "tests_of_the_method": {"The frozen removal energy in r²SCAN on a shifted 2×2 mesh": {"eV": 8.81, "difference_eV": 0.12, "difference_%": 1.3}}, "structure": {"about": "In Å, with atoms counted from 0.", "cell": [[11.005, 0.0, 0.0], [0.0, 11.005, 0.0], [0.0, 0.0, 21.8]], "symbols": ["Sr", "Sr", "Sr", "Sr", "Sr", "Sr", "Sr", "Sr", "O", "O", "O", "O", "O", "O", "O", "O", "Ti", "Ti", "Ti", "Ti", "Ti", "Ti", "Ti", "Ti", "O", "O", "O", "O", "O", "O", "O", "O", "O", "O", "O", "O", "O", "O", "O", "O", "Sr", "Sr", "Sr", "Sr", "Sr", "Sr", "Sr", "Sr", "O", "O", "O", "O", "O", "O", "O", "O", "Ti", "Ti", "Ti", "Ti", "Ti", "Ti", "Ti", "Ti", "O", "O", "O", "O", "O", "O", "O", "O", "O", "O", "O", "O", "O", "O", "O", "O", "Sr", "Sr", "Sr", "Sr", "Sr", "Sr", "Sr", "Sr", "O", "O", "O", "O", "O", "O", "O", "O"], "positions": [[2.751, 0.002, 2.193], [2.751, 5.505, 2.193], [8.253, 0.002, 2.193], [8.253, 5.505, 2.193], [11.001, 2.754, 2.193], [11.001, 8.256, 2.193], [5.499, 2.754, 2.193], [5.499, 8.256, 2.193], [10.998, 0.001, 2.0], [10.998, 5.503, 2.0], [5.495, 0.001, 2.0], [5.495, 5.503, 2.0], [2.754, 2.752, 2.0], [2.754, 8.255, 2.0], [8.256, 2.752, 2.0], [8.256, 8.255, 2.0], [2.749, 2.753, 3.918], [2.749, 8.256, 3.918], [8.252, 2.753, 3.918], [8.252, 8.256, 3.918], [11.003, 0.002, 3.918], [11.003, 5.505, 3.918], [5.501, 0.002, 3.918], [5.501, 5.505, 3.918], [1.31, 1.441, 3.95], [1.31, 6.943, 3.95], [6.812, 1.441, 3.95], [6.812, 6.943, 3.95], [4.188, 4.064, 3.958], [4.188, 9.567, 3.958], [9.69, 4.064, 3.958], [9.69, 9.567, 3.958], [4.061, 1.313, 3.957], [4.061, 6.816, 3.957], [9.564, 1.313, 3.957], [9.564, 6.816, 3.957], [1.437, 4.192, 3.951], [1.437, 9.694, 3.951], [6.939, 4.192, 3.951], [6.939, 9.694, 3.951], [11.002, 2.754, 5.935], [11.002, 8.256, 5.935], [5.5, 2.754, 5.935], [5.5, 8.256, 5.935], [2.749, 0.002, 5.935], [2.749, 5.504, 5.935], [8.251, 0.002, 5.935], [8.251, 5.505, 5.935], [2.746, 2.752, 5.934], [2.746, 8.254, 5.934], [8.248, 2.752, 5.934], [8.248, 8.254, 5.934], [0.003, 0.001, 5.934], [0.004, 5.504, 5.934], [5.505, 0.001, 5.934], [5.506, 5.504, 5.934], [10.999, 0.009, 7.945], [10.999, 5.511, 7.945], [5.497, 0.009, 7.945], [5.497, 5.511, 7.945], [2.744, 2.759, 7.944], [2.744, 8.262, 7.944], [8.247, 2.759, 7.944], [8.247, 8.262, 7.944], [4.057, 4.196, 7.908], [4.057, 9.698, 7.909], [9.56, 4.196, 7.908], [9.56, 9.698, 7.908], [1.448, 1.303, 7.913], [1.448, 6.805, 7.913], [6.95, 1.303, 7.913], [6.95, 6.805, 7.913], [1.303, 4.056, 7.912], [1.303, 9.558, 7.912], [6.806, 4.056, 7.912], [6.805, 9.558, 7.912], [4.196, 1.446, 7.909], [4.196, 6.948, 7.909], [9.699, 1.446, 7.909], [9.699, 6.949, 7.908], [2.75, 0.002, 9.684], [2.75, 5.505, 9.684], [8.252, 0.002, 9.684], [8.252, 5.505, 9.684], [11.0, 2.755, 9.684], [11.001, 8.257, 9.684], [5.498, 2.754, 9.684], [5.498, 8.257, 9.684], [11.001, 0.0, 9.874], [11.001, 5.503, 9.874], [5.499, 0.001, 9.874], [5.499, 5.503, 9.874], [2.752, 2.752, 9.872], [2.752, 8.254, 9.872], [8.255, 2.752, 9.872], [8.255, 8.254, 9.872]], "held_atoms": [0, 1, 2, 3, 4, 5, 6, 7, 8, 9, 10, 11, 12, 13, 14, 15, 16, 17, 18, 19, 20, 21, 22, 23, 24, 25, 26, 27, 28, 29, 30, 31, 32, 33, 34, 35, 36, 37, 38, 39], "kicked_atoms": [88], "direction_of_the_kick": [0, 0, 1], "moves_of_over_0.2_Å_by_the_end_of_the_trial_at_10.05_eV": {"Ti 56": [0.01, -0.01, -0.34], "O 67": [0.11, 0.08, 0.36], "O 68": [-0.12, -0.07, 0.36], "O 73": [-0.07, 0.12, 0.36], "O 78": [0.07, -0.12, 0.36], "O 88": [0.0, 0.0, 4.2]}}, "notes_on_the_results": {"doubts": ["At 9.526 eV much binding remained where the trajectory stopped, 1.61 eV (17% of the kick). That usually means that the fragment still shares charge with the slab, which r²SCAN exaggerates. Any further loss to the slab is neglected.", "At 10.05 eV much binding remained where the trajectory stopped, 1.58 eV (16% of the kick). That usually means that the fragment still shares charge with the slab, which r²SCAN exaggerates. Any further loss to the slab is neglected."]}, "run_times": ["r²SCAN relaxation in VASP (96 atoms): 796 s on 16 vCPUs (AMD EPYC).", "single point in VASP (r²SCAN), 7 runs (95 to 96 atoms): 148 to 4,833 s each on 16 vCPUs (AMD EPYC, Intel Xeon).", "single points of a free atom or molecule in VASP, in several spin states (r²SCAN) (1 atoms): 37 s on 16 vCPUs (AMD EPYC).", "a leg of a r²SCAN trajectory in VASP, 13 runs (96 atoms): 1,978 to 10,121 s each on 16 vCPUs (AMD EPYC, Intel Xeon).", "single points in VASP (r²SCAN, r²SCAN+rVV10, PBEsol, RPBE), 2 runs (95 to 96 atoms): 307 to 396 s each on 16 vCPUs (AMD EPYC, Intel Xeon).", "single points of a free atom or molecule in VASP, in several spin states (r²SCAN, r²SCAN+rVV10, PBEsol, RPBE) (1 atoms): 45 s on 16 vCPUs (AMD EPYC).", "r²SCAN single point in VASP, with Bader's charges by critic2 (96 atoms): 266 s on 16 vCPUs (AMD EPYC).", "single points in VASP (r²SCAN, HSE06), 2 runs (95 to 96 atoms): 1,091 to 1,109 s each on 16 vCPUs (AMD EPYC).", "single points of a free atom or molecule in VASP, in several spin states (r²SCAN, HSE06) (1 atoms): 55 s on 16 vCPUs (AMD EPYC)."]}